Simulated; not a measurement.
{"material": "amorphous Si₃₉Hf₃₆Al₂₅ oxide", "nominal_atomic_percent": {"Al": 8.7, "Hf": 12.52, "O": 65.22, "Si": 13.57}, "how_its_cells_were_made": "The learned potential PET-MAD-S 1.6 cooled 6 melts of about 101 atoms (starting temperature 4000 to 4500 K) at 88 to 98 K/ps, with its pressure corrected to DFT's, to 45% of their starting temperature, and then to 300 K in a few ps. VASP, in r²SCAN+rVV10 without spin, then relaxed each glass's atoms and volume at 0 K. Springs kept the hot anions from pairing. So fast a quench leaves more disorder than a real glass has, and the composition may really crystallise or unmix.", "cell": "Number 3 of 6. One cell's values scatter about the glass's.", "atoms_in_the_cell": {"Al": 8, "Hf": 13, "O": 66, "Si": 14}, "structure": {"method": "A learned potential's quench, last relaxed in r²SCAN+rVV10 by our DFT code.", "cubic_cell_side_angstrom": 11.003, "positions_angstrom": {"Al": [[9.6, 10.43, 0.86], [5.33, 2.01, 2.95], [7.91, 0.97, 6.81], [9.43, 2.62, 5.28], [10.43, 9.75, 8.64], [0.87, 3.49, 6.43], [7.85, 9.21, 10.32], [6.42, 3.51, 5.46]], "Hf": [[2.41, 3.23, 1.06], [4.56, 8.22, 6.8], [6.74, 6.58, 9.53], [5.27, 7.83, 3.84], [9.92, 6.79, 0.55], [4.83, 1.42, 10.78], [2.73, 0.4, 7.99], [2.08, 6.06, 2.78], [7.74, 4.8, 3.09], [5.08, 5.89, 1.27], [1.03, 4.5, 9.28], [0.18, 8.81, 2.86], [2.0, 6.34, 6.33]], "O": [[5.7, 0.72, 1.65], [0.37, 0.38, 8.25], [3.79, 6.86, 5.55], [6.29, 7.59, 5.74], [9.61, 9.28, 7.17], [6.66, 4.43, 1.31], [8.71, 3.0, 0.45], [6.8, 8.91, 8.91], [9.97, 8.71, 1.27], [5.19, 0.98, 4.4], [8.34, 9.46, 4.81], [3.24, 10.79, 3.31], [10.81, 8.81, 4.83], [9.39, 10.02, 10.04], [0.66, 7.05, 1.89], [4.83, 5.36, 10.2], [0.37, 2.76, 4.85], [4.48, 9.89, 7.96], [4.3, 2.79, 1.72], [3.08, 5.18, 1.19], [5.89, 7.32, 0.31], [4.92, 6.97, 8.35], [9.01, 5.82, 1.94], [2.43, 4.44, 5.74], [2.89, 7.43, 10.01], [10.34, 0.96, 0.56], [0.36, 3.41, 0.81], [2.92, 0.9, 0.72], [3.09, 0.19, 6.03], [6.26, 2.69, 10.42], [10.38, 2.61, 6.96], [5.95, 10.94, 10.02], [7.46, 6.26, 7.69], [9.93, 10.55, 2.89], [2.36, 10.0, 9.35], [2.7, 5.46, 8.4], [6.01, 9.23, 2.68], [8.39, 7.52, 10.42], [1.39, 9.97, 1.87], [9.14, 0.81, 5.28], [7.57, 0.37, 3.19], [7.74, 2.6, 6.17], [7.76, 10.13, 0.9], [2.25, 2.48, 7.13], [4.58, 9.41, 5.06], [2.49, 8.07, 7.48], [2.44, 3.43, 10.15], [1.74, 4.07, 3.01], [6.59, 0.01, 7.25], [6.27, 3.3, 3.71], [8.85, 1.02, 8.26], [7.18, 5.14, 5.28], [3.81, 7.12, 2.67], [10.61, 2.69, 9.5], [0.42, 8.37, 9.1], [7.7, 4.92, 9.99], [1.47, 1.59, 2.63], [3.0, 2.39, 4.57], [1.32, 6.66, 4.53], [8.91, 7.11, 5.66], [0.1, 5.77, 10.33], [6.25, 6.28, 3.04], [3.96, 1.41, 9.01], [0.52, 4.97, 7.3], [4.88, 3.34, 6.29], [9.04, 3.62, 3.96]], "Si": [[5.96, 10.29, 8.54], [8.81, 10.8, 4.03], [3.8, 6.24, 9.31], [3.35, 3.11, 6.02], [6.7, 10.53, 2.09], [7.33, 3.73, 10.97], [4.03, 10.93, 4.74], [9.46, 8.65, 5.71], [10.23, 2.49, 0.19], [2.31, 0.26, 2.07], [1.59, 2.69, 3.81], [7.48, 6.5, 6.14], [2.02, 8.47, 9.07], [10.3, 1.63, 8.26]]}}, "density": {"method": "The volume that VASP's r²SCAN+rVV10 gave after the learned potential's quench.", "known_error": "It was 4% from the measured density (root mean square) in 45 oxide glasses and dense films.", "g_per_cm3": 4.97}, "thermal_conductivity": {"method": "Calculated by the harmonic theory of Allen and Feldman, in r²SCAN+rVV10 without spin, by our plane-wave PAW DFT code. That relaxed the cell's atoms again at its volume, to 0.003 eV/Å, and found its force constants by perturbation theory, at 500 eV and Γ. They were interpolated to 4×4×4 wavevectors, with the long-ranged forces of the Born charges. A mode's diffusivity sums its couplings to the others by the heat flux, and we gave that sum's delta function a Gaussian's standard deviation of 1.3 meV, which is four spacings of the lower half of the modes. The modes have Bose–Einstein statistics, and the structure is frozen at every temperature. Anharmonicity, the long free paths of sound waves, any electrons' heat and a film's interfaces are left out.", "known_error": "It usually reads low, and it failed its check on films. For about 55 bulk oxide glasses at room temperature, it gave a median 0.8 of the measured value, and 0.65 to 1.1 for eight in ten. About a quarter of those were measured as diffusivities, which we multiplied by our own heat capacities. For 19 oxide and nitride films the median was 0.8 too, but that range was 0.5 to 1.6, and it predicted the changes between one laboratory's films no better than assuming none. In–Zn and In–Ga–Zn oxides read 0.45 to 0.75, and no oxide of Hf or Zr could be checked. Other temperatures are nearly unchecked, and the cold values can be much lower still, as Si₃N₄'s was at 100 K.", "cautions": ["Some of these results are doubtful; see the notes after them."], "at_300_k_w_per_m_k": 0.717, "along_x_y_and_z_at_300_k_w_per_m_k": [0.714, 0.71, 0.729], "by_temperature_w_per_m_k": {"100 K": 0.349, "150 K": 0.486, "200 K": 0.587, "250 K": 0.661, "300 K": 0.717, "400 K": 0.793, "500 K": 0.84, "600 K": 0.869}, "notes_on_the_results": {"cautions": ["In this cell, some interpolated modes away from Γ are imaginary, and are left out."]}}, "dielectric_response": {"method": "Perturbation theory in r²SCAN+rVV10 by our DFT code, on a shifted 2×2×2 mesh, with the ions' part from the harmonic modes at Γ. One soft mode can dominate that part in a cell.", "known_error": "These weren't themselves checked against measurements. In 356 oxide cells both constants were a median 2% above those of a method in VASP, whose static constant erred by about 25% against measured oxides. That one was 1.6 to 1.8 times too high for five of nine films with much La or Zr, and only 0.4 to 0.6 of the four highest measured constants, those of Nb₂O₅, SrTa₂O₆, LaLuO₃ and a bismuth borate.", "electronic_dielectric_constant": 3.01, "static_dielectric_constant": 8.65, "mean_born_charges_e": {"Al": 2.91, "Hf": 4.58, "O": -1.97, "Si": 3.36}}, "run_times": ["r²SCAN+rVV10 relaxation, perturbation theory with a field and Allen–Feldman sums in our DFT code (101 atoms): 700 s on 16 vCPUs (AMD EPYC)."]}